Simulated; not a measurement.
{"formula": "Mg5NiAu6", "space_group": "Immm", "property": "Bader charges", "method": {"name": "r²SCAN, with Bader's analysis of the density", "program": "our DFT code", "known_error": "In our tests on over 100 crystals, our DFT code's and VASP's mean charges of an element differed by 0.01 e in the median, and by about 0.3 e at most, in perchlorates, where our DFT code's match a calculation with all the electrons."}, "notes": ["Sites are numbered by element in the order of the structure's list, and are given only where an element's atoms differ by 0.05 e or more.", "A Bader charge is not an oxidation state: in a salt it's usually smaller, and in an alloy it also counts how the atoms share the space.", "Our own script averages the atoms' charges, and gives any maximum of the density on a bond between two like atoms of a non-metal or metalloid to those atoms.", "Electrons between the atoms, as in an electride, count as an atom's unless the density has a maximum there.", "The values leave out spin–orbit coupling."], "structure": {"cell": {"a": 4.512, "b": 6.587, "c": 13.525}, "sites": [["Mg", "2a", 0, 0, 0], ["Mg", "4i", 0, 0, 0.3296], ["Mg", "4j", 0.5, 0, 0.1657], ["Ni", "2d", 0.5, 0, 0.5], ["Au", "4h", 0, 0.2351, 0.5], ["Au", "8l", 0, 0.259, 0.1602]], "relaxed_in": "r²SCAN", "starting_structure": "a calculated one from the Alexandria database"}, "values": {"mean_charges_e": {"Mg": 1.62, "Ni": 0.23, "Au": -1.39}, "charges_of_unlike_sites_e": {"Au1": -1.21, "Au2": -1.48}, "mean_basin_volumes_Å3": {"Mg": 5.6, "Ni": 12.1, "Au": 26.8}}, "ground_state": {"method": "r²SCAN", "program": "our DFT code", "energy_above_hull_meV_per_atom": 39, "magnetic_order": "none"}, "run_times": {"this_property": ["Our DFT code, r²SCAN single point with Bader charges (12 atoms, 480 k-points): 22 s on 16 vCPUs (Intel Xeon)."]}}